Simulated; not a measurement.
{"title": "H₂Se(g) → SeH* + H*, at the two atoms of one dimer (bare Si and bare Si) on otherwise Cl-covered Si(001)-2×1", "sort": "dissociative adsorption", "process": "epitaxy on Si from the vapour, or its doping, pretreatment or contamination", "equation": "H₂Se(g) → SeH* + H*", "surface": "Cl-covered Si(001)-2×1: rows of dimers, eight to a cell. Each dangling bond bears Cl, except at the reacting site. The site is the two atoms of one dimer (Si and Si), which are bare. What it costs to uncover a site isn't counted. In the equation, * marks a group on the surface.", "molecules": ["hydrogen selenide"], "series": [{"series": "dissociative adsorption, as the reaction changes (crystal: Si; face: (001)-2×1; cover of the other sites: Cl; at the two atoms of one dimer (bare Si and bare Si))", "what_changes": "the reaction", "here": "H₂Se(g) → SeH* + H*"}, {"series": "dissociative adsorption, as the cover of the other sites changes (reaction: H₂Se(g) → SeH* + H*; crystal: Si; face: (001)-2×1; at the two atoms of one dimer (bare Si and bare Si))", "what_changes": "the cover of the other sites", "here": "Cl"}], "method": {"slab": "The slab has 7 atomic layers, and was built at the bulk's r²SCAN+rVV10 lattice constants. Its lowest two layers are held, as is the underside's ending of H. The top's reconstruction and cover were chosen, and weren't tested against others. For this record DFT relaxed all but the 64 held atoms of the slab's 158 (Si₁₁₂H₃₂Cl₁₄), in a periodic cell of 15.37 by 15.37 Å at 90° (2.36 nm²) that is 25 Å high.", "dft": "Plane-wave PAW DFT in our DFT code, with a cutoff of 510 eV (around which the plane waves fade out), the single k-point (0.25, 0.25), Gaussian smearing of 0.02 eV and a dipole correction. Each gas is one molecule in a box, at the same cutoff. Structures were converged on r²SCAN+rVV10's own forces, to 0.03 eV/Å unless a doubt says otherwise, by our optimiser, in which a learned potential only chooses the next point. Each energy is then a single point with a search for lower electronic states, magnetic ones included. The values in HSE06-D3(BJ), rev-vdW-DF2 and RPBE are such single points on r²SCAN+rVV10's structures, and not those methods' own minima or saddles. RPBE has no dispersion term, so can put a state that dispersion binds, as it does a large adsorbed molecule, far too high.", "search": "Paths were searched with the potential PET-MAD (PET-MAD-S 1.6, learned from r²SCAN without spin), with D3(BJ) added. From 2 choices of reacting atoms it relaxed 105 poses with the bonds half made, tried to climb from 11 of them to saddles, and drove the bonds from 10 other starts, and found 15 paths, repeats included. 2 of the lowest paths were then tried in DFT. The record gives one that runs downhill from the gas if there is one, and otherwise the lowest, preferring those without side reactions. Each saddle has a negative curvature in DFT, and was followed down on both sides. A lower path, or another reaction altogether, may exist. Any barrier between the gas and the path's start wasn't searched for in DFT.", "clusters": "A value “on a cluster” is the slab's in HSE06-D3(BJ), plus the named method's less HSE06-D3(BJ)'s on H14SeSi9, which is cut from each structure around the reacting atoms, with H on its 12 cut bonds. A gas is its own cluster. Those runs are our DFT code's, all-electron and scalar-relativistic, with the functionals in x2c-TZVPPall with added diffuse functions, and with no counterpoise correction. CCSD(T) is on restricted Hartree–Fock orbitals, with a frozen core and frozen natural orbitals, in x2c-TZVPPall, and MP2 adds the step to x2c-QZVPPall with diffuse functions, without extrapolating. Whatever the cluster leaves out, such as most of a molecule's binding by dispersion, stays the hybrid's. As a test of the cut, the change from r²SCAN+rVV10 to HSE06-D3(BJ) in the barrier differs by 0.00 eV between cluster and slab, or 1% of that value.", "zero_point_terms": "They are harmonic, from the vibrations of 9 atoms at and around the reacting bonds, with all the others held. Each is for r²SCAN+rVV10's own states, and needn't suit a method whose value is between others.", "warnings": "The optimiser's points go through the program's interface for dynamics, which can warn of a trajectory's energy whenever the search jumps to an unrelated structure. A real change of electronic state at a given structure shows against its single point, and is then listed as a doubt."}, "known_errors": ["This sort of step missed our check against measurements. Against 3 measured activation energies of hydrides' and HCl's sticking on Si(001) and Ge(001), with zero-point terms added and the lowest of our mechanisms for each, r²SCAN+rVV10 was off by 0.33 eV on average (98% of their mean size), and too low in each. On the same structures the error was 0.26 eV (77%) in HSE06-D3(BJ), 0.21 eV (62%) in rev-vdW-DF2, 0.19 eV (57%) in RPBE. An apparent activation energy of sticking is only a rough measure of the saddle's energy from the gas.", "In 94 random steps of this kind, a second search with two to four times the tries found a path more than 0.1 eV lower, or one with no barrier, in 6, where barriers averaged 1.0 eV. Six slower ones hadn't ended, and neither search can find a mechanism that wasn't among its routes.", "On our structures, mostly of non-metals, VASP's single points repeated 133 of r²SCAN+rVV10's barriers to 0.008 eV on average (1% of their mean size), and 159 reaction energies to 0.012 eV (1%). A finer k-mesh moved such values by under 0.01 eV on average (under 1%), and by 0.17 eV at most.", "Energies are electronic ones, extrapolated to no smearing, with no zero-point, thermal or entropy terms and no spin–orbit coupling. They hold for this slab and coverage, and the slab's size wasn't varied for this case."], "reacting_bonds": {"site_and_mechanism": "SeH goes to a surface Si atom and H to the other", "bonds_to_form": ["Se159–Si11", "H160–Si12"], "bonds_to_break": ["Se159–H160"]}, "outcome": "One saddle was found on the path.", "values": [{"quantity": "barrier", "definition": "The energy of the saddle less that of the adsorbed complex. The path itself starts 0.05 eV above the latter, and no barrier between those two was calculated.", "eV": {"r²SCAN+rVV10": 0.15, "CCSD(T) on a cluster": 0.27, "HSE06-D3(BJ)": 0.18, "rev-vdW-DF2": 0.16, "RPBE": 0.12, "ωB97M-V on a cluster": 0.33}, "agreement": "The slab's 3 methods with dispersion span 0.03 eV, or 20% of r²SCAN+rVV10's value.", "zero_point_term_to_add_eV": {"r²SCAN+rVV10": -0.07}}, {"quantity": "saddle's energy from the gas", "definition": "The energy of the saddle less that of the reactants apart. It's negative where the saddle lies below the gas's level.", "eV": {"r²SCAN+rVV10": -1.05, "CCSD(T) on a cluster": -0.92, "HSE06-D3(BJ)": -1.19, "rev-vdW-DF2": -1.02, "RPBE": -0.5, "ωB97M-V on a cluster": -0.94}, "agreement": "The slab's 3 methods with dispersion agree on the sign, and span 0.17 eV, or 16% of r²SCAN+rVV10's value. RPBE, without dispersion, has the same sign as r²SCAN+rVV10.", "zero_point_term_to_add_eV": {"r²SCAN+rVV10": 0.02}}, {"quantity": "reverse barrier", "definition": "The energy of the saddle less that of the path's end.", "eV": {"r²SCAN+rVV10": 1.86, "CCSD(T) on a cluster": 2.0, "HSE06-D3(BJ)": 1.79, "rev-vdW-DF2": 1.65, "RPBE": 1.65, "ωB97M-V on a cluster": 2.04}, "agreement": "The slab's 3 methods with dispersion span 0.21 eV, or 11% of r²SCAN+rVV10's value.", "zero_point_term_to_add_eV": {"r²SCAN+rVV10": -0.07}}, {"quantity": "adsorption energy", "definition": "The energy of the adsorbed complex less that of the reactants apart. It's negative where the gas binds. In that state Si11–Se159 formed already, though none of the step's bonds has parted. Only places near the reacting sites were searched.", "eV": {"r²SCAN+rVV10": -1.21, "CCSD(T) on a cluster": -1.19, "HSE06-D3(BJ)": -1.36, "rev-vdW-DF2": -1.18, "RPBE": -0.62, "ωB97M-V on a cluster": -1.27}, "agreement": "The slab's 3 methods with dispersion agree on the sign, and span 0.18 eV, or 15% of r²SCAN+rVV10's value. RPBE, without dispersion, has the same sign as r²SCAN+rVV10.", "zero_point_term_to_add_eV": {"r²SCAN+rVV10": 0.08}}, {"quantity": "reaction energy", "definition": "The energy of the path's end less that of the reactants apart. It's negative where the step releases energy. The product is the minimum in which this path ends, and may not be the lowest.", "eV": {"r²SCAN+rVV10": -2.92, "CCSD(T) on a cluster": -2.92, "HSE06-D3(BJ)": -2.98, "rev-vdW-DF2": -2.67, "RPBE": -2.15, "ωB97M-V on a cluster": -2.99}, "agreement": "The slab's 3 methods with dispersion agree on the sign, and span 0.31 eV, or 11% of r²SCAN+rVV10's value. RPBE, without dispersion, has the same sign as r²SCAN+rVV10.", "zero_point_term_to_add_eV": {"r²SCAN+rVV10": 0.08}}], "rate_constants": {"about": "log₁₀ of rates in s⁻¹ over one saddle at one site, by harmonic transition-state theory. Each takes its method's energies, and r²SCAN+rVV10's quantum vibrations of the atoms that the zero-point terms cover, with those under 50 cm⁻¹ raised to that. The spread is that of the methods with dispersion. It isn't the whole error, since tunnelling, other paths, anharmonic motion and the other atoms' entropy are left out. None is given where a barrier is too low for the theory, or from a molecule that the method binds by under 3kT. They haven't been checked against measurements, and aren't rates of growth or etching.", "tables": [{"of": "From the adsorbed complex over the saddle. The molecule can desorb instead, so this doesn't rank gases by how readily they react.", "rates": [{"celsius": 400, "log10_per_second": {"r²SCAN+rVV10": 11.8, "CCSD(T) on a cluster": 10.9, "HSE06-D3(BJ)": 11.6, "rev-vdW-DF2": 11.8, "RPBE": 12.1, "ωB97M-V on a cluster": 10.5}, "spread_in_decades": 1.3}, {"celsius": 600, "log10_per_second": {"r²SCAN+rVV10": 12.0, "CCSD(T) on a cluster": 11.3, "HSE06-D3(BJ)": 11.8, "rev-vdW-DF2": 11.9, "RPBE": 12.2, "ωB97M-V on a cluster": 11.0}, "spread_in_decades": 1.0}, {"celsius": 800, "log10_per_second": {"r²SCAN+rVV10": 12.1, "CCSD(T) on a cluster": 11.6, "HSE06-D3(BJ)": 12.0, "rev-vdW-DF2": 12.1, "RPBE": 12.3, "ωB97M-V on a cluster": 11.3}, "spread_in_decades": 0.8}, {"celsius": 1000, "log10_per_second": {"r²SCAN+rVV10": 12.2, "CCSD(T) on a cluster": 11.7, "HSE06-D3(BJ)": 12.1, "rev-vdW-DF2": 12.2, "RPBE": 12.3, "ωB97M-V on a cluster": 11.5}, "spread_in_decades": 0.7}]}, {"of": "Backwards from the path's end over the saddle.", "rates": [{"celsius": 400, "log10_per_second": {"r²SCAN+rVV10": -0.8, "CCSD(T) on a cluster": -1.8, "HSE06-D3(BJ)": -0.3, "rev-vdW-DF2": 0.8, "RPBE": 0.8, "ωB97M-V on a cluster": -2.1}, "spread_in_decades": 2.9}, {"celsius": 600, "log10_per_second": {"r²SCAN+rVV10": 2.3, "CCSD(T) on a cluster": 1.5, "HSE06-D3(BJ)": 2.7, "rev-vdW-DF2": 3.6, "RPBE": 3.5, "ωB97M-V on a cluster": 1.3}, "spread_in_decades": 2.3}, {"celsius": 800, "log10_per_second": {"r²SCAN+rVV10": 4.3, "CCSD(T) on a cluster": 3.6, "HSE06-D3(BJ)": 4.6, "rev-vdW-DF2": 5.3, "RPBE": 5.3, "ωB97M-V on a cluster": 3.4}, "spread_in_decades": 1.9}, {"celsius": 1000, "log10_per_second": {"r²SCAN+rVV10": 5.6, "CCSD(T) on a cluster": 5.1, "HSE06-D3(BJ)": 5.9, "rev-vdW-DF2": 6.5, "RPBE": 6.5, "ωB97M-V on a cluster": 4.9}, "spread_in_decades": 1.6}]}]}, "notes": ["In the potential, 1 of the 15 paths that were found reached the product with no saddle.", "HSE06-D3(BJ)'s values, and those on a cluster that build on them, are less sure, since the program warned of the surface before the step (dispersion reference change)."], "states": {"about": "All of these are r²SCAN+rVV10's, unless a key names another method. An atom's number is its place in the cell, and a bonded neighbour is any atom within about 1.3 times the sum of the covalent radii, which at a saddle can be a mere contact. Energies count from the surface before the step, with any arriving gas far away. An imaginary wavenumber is from DFT's curvature along a direction that the optimiser's model gave, so its size is a lower limit. Stiff vibrations are the harmonic ones above 1300 cm⁻¹, of the atoms around the reacting bonds alone. Bader's charges are left out where their basins were doubtful, and on a slab with covalent bonds between like atoms, where their signs can mislead. Löwdin's are on another scale, and are too positive by the electrons that their orbitals miss, as their mean shows. A slab's gap and edges are those of the whole thin slab at its k-points, surface states and underside included, so they aren't the material's own. Those points omit Γ, so they can overstate even the slab's gap, and serve only to compare states. Where a molecule has no bound empty level, its LUMO is a state of its box. The dipole is the whole cell's, and is positive where its positive end is on top.", "in_order": [{"state": "the surface before the step", "is": "a minimum", "bonded_neighbours_Å": {"Si11": "Si12 2.30, Si27 2.38, Si23 2.38", "Si12": "Si11 2.30, Si28 2.33, Si24 2.33"}, "loewdin_charges_e": {"Si11": -0.08, "Si12": 0.24, "mean of all atoms": 0.04}, "gap_eV": {"r²SCAN+rVV10": 1.18, "HSE06-D3(BJ)": 1.57}, "band_edges_from_the_vacuum_eV": {"r²SCAN+rVV10": {"highest_filled": -6.08, "lowest_empty": -4.9}, "HSE06-D3(BJ)": {"highest_filled": -6.34, "lowest_empty": -4.77}}, "dipole_e_Å": -1.12}, {"state": "the arriving gas", "is": "a molecule of H₂Se", "lengths_Å": {"Se159–H160": 1.46}, "stiff_vibrations_per_cm": [2427, 2441], "bonded_neighbours_Å": {"Se159": "H161 1.46, H160 1.46", "H160": "Se159 1.46"}, "loewdin_charges_e": {"Se159": -0.11, "H160": 0.12, "mean of all atoms": 0.04}, "homo_lumo_gap_eV": {"r²SCAN+rVV10": 5.63, "HSE06-D3(BJ)": 5.88}}, {"state": "the adsorbed complex", "is": "a minimum off the path, the lowest that was found with the gas whole, which may lie at another site", "energy_eV": -1.21, "lengths_Å": {"Se159–H160": 1.48, "Se159–Si11": 2.49, "H160–Cl157": 2.43}, "stiff_vibrations_per_cm": [2223, 2246], "bonded_neighbours_Å": {"Si11": "Si23 2.36, Si27 2.36, Si12 2.40, Se159 2.49", "Cl157": "Si15 2.09", "Se159": "H160 1.48, H161 1.49, Si11 2.49", "H160": "Se159 1.48"}, "loewdin_charges_e": {"Si11": 0.17, "Cl157": -0.22, "Se159": 0.28, "H160": 0.14, "mean of all atoms": 0.04}, "gap_eV": {"r²SCAN+rVV10": 1.39, "HSE06-D3(BJ)": 1.79}, "dipole_e_Å": -0.76}, {"state": "the path's start", "is": "a minimum", "energy_eV": -1.16, "lengths_Å": {"Se159–Si11": 2.52, "H160–Si12": 3.25, "Se159–H160": 1.48}}, {"state": "the saddle", "is": "a saddle", "energy_eV": -1.05, "lengths_Å": {"Se159–Si11": 2.47, "H160–Si12": 2.26, "Se159–H160": 1.59}, "angles_deg": {"H160–Se159–Si11": 74, "Se159–H160–Si12": 129}, "imaginary_wavenumber_per_cm": 280, "stiff_vibrations_per_cm": [1388, 2278], "bonded_neighbours_Å": {"Si11": "Si23 2.34, Si27 2.34, Si12 2.41, Se159 2.47", "Si12": "Si24 2.39, Si28 2.39, Si11 2.41", "Se159": "H161 1.48, H160 1.59, Si11 2.47", "H160": "Se159 1.59"}, "loewdin_charges_e": {"Si11": 0.18, "Si12": -0.18, "Se159": 0.2, "H160": 0.11, "mean of all atoms": 0.04}, "gap_eV": {"r²SCAN+rVV10": 1.51, "HSE06-D3(BJ)": 1.9}, "dipole_e_Å": -0.81}, {"state": "the path's end", "is": "a minimum", "energy_eV": -2.92, "lengths_Å": {"Se159–Si11": 2.28, "H160–Si12": 1.49, "Se159–H160": 3.91}, "stiff_vibrations_per_cm": [2188, 2371], "bonded_neighbours_Å": {"Si11": "Se159 2.28, Si23 2.36, Si27 2.36, Si12 2.41", "Si12": "H160 1.49, Si28 2.35, Si24 2.36, Si11 2.41", "Se159": "H161 1.47, Si11 2.28", "H160": "Si12 1.49"}, "loewdin_charges_e": {"Si11": 0.22, "Si12": 0.15, "Se159": -0.11, "H160": -0.02, "mean of all atoms": 0.04}, "gap_eV": {"r²SCAN+rVV10": 1.82, "HSE06-D3(BJ)": 2.29}, "dipole_e_Å": -1.06}]}, "structures": {"about": "Positions in Å of the reacting groups and the atoms that hold them, with the vacuum along +z. The slab is periodic in its plane, so two bonded atoms may be printed a cell apart. The minima and saddles are r²SCAN+rVV10's.", "the path's start": "Si11 8.64 7.67 14.83; Si12 10.99 7.68 15.32; Si23 7.81 5.76 13.73; Si24 11.42 5.87 13.81; Si27 7.80 9.60 13.75; Si28 11.41 9.50 13.81; Se159 7.54 7.60 17.09; H160 8.85 7.41 17.74; H161 7.63 9.07 17.26", "the saddle": "Si11 8.56 7.68 14.81; Si12 10.92 7.68 15.25; Si23 7.78 5.75 13.74; Si24 11.43 5.85 13.80; Si27 7.78 9.62 13.75; Si28 11.43 9.52 13.81; Se159 8.05 7.61 17.23; H160 9.64 7.59 17.10; H161 8.08 9.09 17.33", "the path's end": "Si11 8.41 7.68 15.02; Si12 10.83 7.69 15.00; Si23 7.80 5.78 13.76; Si24 11.43 5.78 13.76; Si27 7.79 9.59 13.78; Si28 11.43 9.59 13.76; Se159 7.52 7.52 17.11; H160 11.36 7.69 16.39; H161 7.70 8.96 17.36"}, "run_times": ["relaxations with the learned potential PET-MAD and D3(BJ) (158 atoms): 107 s on 8 vCPUs (AMD EPYC).", "search for the step's paths with the learned potential PET-MAD and D3(BJ) (161 atoms): 2,406 s on 16 vCPUs (AMD EPYC).", "r²SCAN+rVV10 relaxation in our DFT code, with the learned potential PET-MAD choosing the steps, 4 runs (158 to 161 atoms): 56 to 70 s each on 16 vCPUs (AMD EPYC).", "r²SCAN+rVV10 single point in our DFT code, with a search for lower electronic states, 7 runs (158 to 161 atoms): 92 to 149 s each on 16 vCPUs (AMD EPYC).", "r²SCAN+rVV10 relaxation of a molecule in our DFT code, with the learned potential PET-MAD choosing the steps (3 atoms): 20 s on 8 vCPUs (AMD EPYC).", "r²SCAN+rVV10 single point of a molecule in our DFT code, with a search for lower electronic states (3 atoms): 17 s on 8 vCPUs (AMD EPYC).", "r²SCAN+rVV10 search for saddles and their ends in our DFT code, with the learned potential PET-MAD choosing the steps (161 atoms): 927 s on 16 vCPUs (AMD EPYC).", "rev-vdW-DF2 single point of a molecule in our DFT code, with a search for lower electronic states (3 atoms): 12 s on 8 vCPUs (AMD EPYC).", "RPBE single point of a molecule in our DFT code, with a search for lower electronic states (3 atoms): 6 s on 8 vCPUs (AMD EPYC).", "HSE06-D3(BJ) single point of a molecule in our DFT code, with a search for lower electronic states (3 atoms): 12 s on 8 vCPUs (AMD EPYC).", "rev-vdW-DF2 single point in our DFT code, with a search for lower electronic states (158 atoms): 65 s on 16 vCPUs (AMD EPYC).", "RPBE single point in our DFT code, with a search for lower electronic states (158 atoms): 47 s on 16 vCPUs (AMD EPYC).", "HSE06-D3(BJ) single point in our DFT code, with a search for lower electronic states (158 atoms): 24 s on one H200.", "rev-vdW-DF2 single points on 3 structures in our DFT code, with a search for lower electronic states (161 atoms): 195 s on 16 vCPUs (AMD EPYC).", "RPBE single points on 3 structures in our DFT code, with a search for lower electronic states (161 atoms): 216 s on 16 vCPUs (AMD EPYC).", "HSE06-D3(BJ) single points on 3 structures in our DFT code, with a search for lower electronic states (161 atoms): 62 s on one H200.", "r²SCAN+rVV10 force constants by finite differences in our DFT code, 4 runs (158 to 161 atoms): 464 to 698 s each on 16 vCPUs (AMD EPYC).", "r²SCAN+rVV10 force constants by finite differences in our DFT code (3 atoms): 35 s on 8 vCPUs (AMD EPYC).", "single points of a molecule or a capped cluster in HSE06-D3(BJ), ωB97M-V, r²SCAN+rVV10, in a triple-zeta basis, in our DFT code, 5 runs (3 to 24 atoms): 4 to 23 s each on 8 vCPUs (AMD EPYC).", "CCSD(T) of a molecule or a capped cluster in a triple-zeta basis, with MP2 in a quadruple-zeta one, in our DFT code, 4 runs (21 to 24 atoms): 105 to 130 s each on 32 vCPUs (AMD EPYC).", "CCSD(T) of a molecule or a capped cluster in a triple-zeta basis, with MP2 in a quadruple-zeta one, in our DFT code (3 atoms): 5 s on 8 vCPUs (AMD EPYC)."]}